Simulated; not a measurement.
{"formula": "Pd3Au2Ga8", "space_group": "Cmmm", "property": "Mössbauer parameters", "of": {"nucleus": "197Au"}, "method": {"name": "r²SCAN", "program": "dft", "known_error": "Those of linear gold(I) were 11 to 38% too small, and those of square-planar gold(III) up to 1.9 mm/s off, most of all where the measured one is near zero."}, "notes": ["Spin–orbit coupling is left out, which can move the gradients at and beside Au. In our tests it moved some heavy elements' by next to nothing, and Bi's in Bi₂Se₃ by over half.", "The line was fitted to shifts from −1.47 to +2.45 mm/s, so one outside that range may be further off."], "structure": {"cell": {"a": 8.501, "b": 12.487, "c": 4.239}, "sites": [["Pd", "2a", 0, 0, 0], ["Pd", "4h", 0.2451, 0, 0.5], ["Au", "4i", 0, 0.2553, 0], ["Ga", "4j", 0, 0.1315, 0.5], ["Ga", "4j", 0, 0.3853, 0.5], ["Ga", "8p", 0.2442, 0.3771, 0]], "relaxed_in": "r²SCAN", "starting_structure": "a calculated one from the Alexandria database"}, "values": {"sites": {"Au": {"isomer_shift_mm_per_s": null, "quadrupole_splitting_mm_per_s": 0.64, "Vzz_1e21_V_per_m2": 6.05, "asymmetry": 0.08, "Vzz_axis": "along b"}}}, "ground_state": {"method": "r²SCAN", "program": "dft", "energy_above_hull_meV_per_atom": 56, "magnetic_order": "none"}, "notes_on_the_results": {"notes": ["The parameters are for atoms at rest. Velocities are for the γ ray of 77.3 keV. The splitting has the sign of eQVzz, for the ground level's tabulated quadrupole moment Q of +547 mb (Stone, IAEA, INDC(NDS)-0833, 2021).", "At Au the isomer shift comes out as +4.31 mm/s.", "By Löwdin's projections in the DFT code, Au's d orbitals hold 9.51 electrons, and dxy + dx²−y² − (dxz + dyz)/2 − dz² is +0.01, with z along the axis of Vzz. These counts move charge from anions to cations, so they compare only between sites with like neighbours, and to about 0.03 electron. A positive imbalance makes Vzz more positive, but uneven p orbitals, which aren't counted, often outweigh it.", "The isomer shift is against a source in Pt, from the density at the nucleus by a straight line that is fitted to the measured shifts of 12 sites. It misses those by nearly a fifth of their range, so the shift isn't given as a value."]}, "run_times": {"this_property": ["r²SCAN single point with electric field gradients (13 atoms, 864 k-points): 62 s on 4 vCPUs (Intel Xeon).", "r²SCAN single point with electric field gradients on a coarser k-mesh as a check (13 atoms, 384 k-points): 30 s on 4 vCPUs (Intel Xeon).", "r²SCAN single point (13 atoms, 384 k-points): 16 s on 16 vCPUs (Intel Xeon).", "Together these used 10 vCPU-minutes."]}}